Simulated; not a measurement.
{"formula": "SrNiAs2", "space_group": "Cmcm", "property": "relaxed structure and formation energy", "method": {"name": "r²SCAN", "program": "dft", "known_error": "On compounds other than oxides and halides in our tests, it missed measured formation enthalpies by 0.06 eV per atom and volumes by 1.6% on average. Its competing phases and elements may have used any of our builds. Put on one zero, their energies agreed within 0.13 meV per atom in nine of ten, but about one magnetic run in fifty ended in another state."}, "notes": ["A learned potential took the relaxation's first steps, and DFT finished it. No distortion of lower symmetry was looked for, except any that an order of spins or orbitals brings, so the crystal may be unstable against one.", "The hull is built from a list of measured and predicted phases of these elements, in the same method. Most of those were relaxed by a learned potential and then loosely by DFT, which in a few left the potential's cell as it was.", "In our tests the cohesive energies of 22 transition metals missed by 0.4 eV per atom on average, and a compound carries its elements' errors in proportion.", "The states at the Fermi level are averaged over about 0.1 eV.", "A label such as As1 counts that element's sites, in the structure's order.", "Our list of phases has no other structure of this formula, so none was compared."], "values": {"formation_energy_eV_per_atom": -0.81, "energy_above_hull_meV_per_atom": 0, "cohesive_energy_eV_per_atom": 3.86, "band_gap_eV": 0.0, "states_at_fermi_level_per_eV_per_atom": 0.33, "unenhanced_sommerfeld_coefficient_mJ_per_K2_per_mol_of_atoms": 0.78, "density_g_per_cm3": 6.15, "volume_Å3_per_atom": 19.98, "magnetic_order": "none", "dimensions_of_bonding": 3, "is_polar": false, "nearest_neighbours_Å": {"Ni–As": 2.37, "Sr–As": 3.23}, "neighbours": {"Sr": "10 As at 3.23 to 3.29 Å", "Ni": "5 As (1 at 2.37, 2 at 2.43 and 2 at 2.44 Å) [NiAs₅ square pyramid]", "As1": "1 Ni at 2.37 Å, 2 As at 2.63 Å and 6 Sr (2 at 3.28 and 4 at 3.29 Å)", "As2": "4 Ni (2 at 2.43 and 2 at 2.44 Å) and 4 Sr (2 at 3.23 and 2 at 3.25 Å)"}, "shortest_distances_of_other_pairs_Å": {"Sr–Ni": 3.38, "Ni–Ni": 3.73}, "lowest_mixture_of_other_formulas": [{"formula": "SrNi2As2", "space_group": "I4/mmm", "share_of_atoms": 0.5, "formation_energy_eV_per_atom": -0.729, "structure_is_from": "the Materials Project"}, {"formula": "Sr3As4", "space_group": "Fdd2", "share_of_atoms": 0.35, "formation_energy_eV_per_atom": -1.151, "structure_is_from": "the Materials Project"}, {"formula": "NiAs2", "space_group": "Pnnm", "share_of_atoms": 0.15, "formation_energy_eV_per_atom": -0.28, "structure_is_from": "the Materials Project"}], "energy_above_that_mixture_meV_per_atom": 0}, "structure": {"cell": {"a": 4.42, "b": 16.346, "c": 4.425}, "sites": [["Sr", "4c", 0, 0.1054, 0.25], ["Ni", "4c", 0, 0.312, 0.25], ["As", "4c", 0, 0.4567, 0.25], ["As", "4c", 0, 0.7492, 0.25]], "relaxed_in": "r²SCAN", "before_relaxation": {"source": "a calculated one, made by putting other elements into a structure from the Materials Project or the Crystallography Open Database and relaxing it with the learned potential PET-OMat", "space_group": "Cmcm", "cell": {"a": 4.416, "b": 16.659, "c": 4.428}, "sites": [["Sr", "4c", 0, 0.1037, 0.25], ["Ni", "4c", 0, 0.3129, 0.25], ["As", "4c", 0, 0.4543, 0.25], ["As", "4c", 0, 0.7486, 0.25]]}}, "notes_on_the_results": {"notes": ["Through its 10 As, Sr shares faces with 6 Sr and 5 Ni, edges with 8 Sr, and corners with 4 Sr and 6 Ni. Through its 5 As, Ni shares faces with 5 Sr, edges with 4 Ni, and corners with 6 Sr and 4 Ni (Ni–As–Ni 130 to 131°).", "The formation energy is relative to fcc Sr (ferromagnetic in r²SCAN, unlike the real metal; the moments lower that metal by about 8 meV per Sr atom), ferromagnetic fcc Ni and black As (not its usual form).", "The relaxed crystal is itself among the listed phases, one from Alexandria.", "No lower state came from starting with parallel or opposed spins."]}, "run_times": {"relaxation_and_ground_state": ["The learned potential PET-OMat, first guess at the structure, which DFT may not use (8 atoms): 7 s on 4 vCPUs (Intel Xeon).", "r²SCAN single point, 9 runs (8 atoms): from 10 s (240 k-points, light settings) to 26 s (216 k-points, spin-polarised, light settings) on 4 vCPUs (AMD EPYC), summing to 2.5 min.", "r²SCAN single point, 4 runs (16 atoms, spin-polarised, light settings): from 11 s (120 k-points) to 17 s (144 k-points) on 16 vCPUs (AMD EPYC), summing to 52 s.", "r²SCAN relaxation, 2 runs (8 atoms): 11 s (280 k-points, 6 steps) and 15 s (540 k-points, 5 steps) on 16 vCPUs (AMD EPYC).", "r²SCAN single point with band energies (8 atoms, 280 k-points, bands at 262 k-points): 9 s on 16 vCPUs (AMD EPYC).", "Together these used 34 vCPU-minutes."]}}